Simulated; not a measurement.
{"formula": "BaSrSeS", "space_group": "R3m", "property": "electric field gradients and quadrupole couplings", "method": {"name": "r²SCAN+rVV10", "program": "dft", "known_error": "In our tests on 74 crystals, 83 quadrupole couplings of various elements lay typically 10% from the measured ones, and within 25% four times in five, though small ones can be far off."}, "notes": ["The gradients are for atoms at rest. Vzz is the tensor's principal value of largest size. A coupling is the size of eQVzz/h, for the isotope's tabulated quadrupole moment Q (Stone, IAEA, INDC(NDS)-0833, 2021).", "The remaining notes are on the crystal's structure and ground state.", "The gap in r²SCAN+rVV10 is typically 20 to 30% too narrow, by our tests."], "structure": {"cell": {"a": 4.46, "c": 21.925}, "sites": [["Ba", "3a", 0, 0, 0], ["Sr", "3a", 0, 0, 0.4946], ["Se", "3a", 0, 0, 0.2424], ["S", "3a", 0, 0, 0.7516]], "relaxed_in": "r²SCAN+rVV10", "starting_structure": "a calculated one from the Alexandria database"}, "values": {"sites": {"Ba": {"Vzz_1e21_V_per_m2": -2.2, "asymmetry": 0.0, "isotope": "137Ba", "quadrupole_coupling_size_MHz": 12.5, "highest_NQR_line_MHz": 6.27}, "Sr": {"Vzz_1e21_V_per_m2": 0.99, "asymmetry": 0.0, "isotope": "87Sr", "quadrupole_coupling_size_MHz": 7.3, "highest_NQR_line_MHz": 1.22}, "Se": {"Vzz_1e21_V_per_m2": 0.77, "asymmetry": 0.0}, "S": {"Vzz_1e21_V_per_m2": -0.5, "asymmetry": 0.0, "Vzz_axis": "along c", "isotope": "33S", "quadrupole_coupling_size_MHz": 0.834, "highest_NQR_line_MHz": 0.417}}}, "ground_state": {"method": "r²SCAN+rVV10", "program": "dft", "energy_above_hull_meV_per_atom": 29, "magnetic_order": "none"}, "notes_on_the_results": {"notes": ["By Löwdin's projections, S's p orbital along the axis of Vzz holds 1.62 electrons, and the two across it 1.62 each on average. These counts move charge from anions to cations, so they compare only between sites with like neighbours, and to about 0.03 electron. In our tests an imbalance of under 0.2 electron followed the gradient poorly."]}, "run_times": {"this_property": ["r²SCAN+rVV10 single point with electric field gradients (4 atoms, 338 k-points): 12 s on 4 vCPUs (AMD EPYC).", "r²SCAN+rVV10 single point (4 atoms, 338 k-points): 17 s on 4 vCPUs (AMD EPYC).", "Together these used 1.9 vCPU-minutes."]}}